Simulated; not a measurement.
{"formula": "Be3(PO4)2·2H2O", "space_group": "C2/c", "property": "relaxed structure and formation energy", "method": {"name": "r²SCAN", "program": "dft", "known_error": "On oxides and halides in our tests, it missed measured formation enthalpies by 0.07 eV per atom and volumes by 1% on average. Its competing phases and elements may have used one too. Put on one zero, their energies agreed within 0.13 meV per atom in nine of ten, but about one magnetic run in fifty ended in another state."}, "notes": ["A learned potential took the relaxation's first steps, and DFT finished it. No distortion of lower symmetry was looked for, except any that an order of spins or orbitals brings, so the crystal may be unstable against one.", "The hull is built from a list of measured and predicted phases of these elements, in the same method. Most of those were relaxed by a learned potential and then loosely by DFT, which in a few left the potential's cell as it was.", "The formation energy leaves out zero-point energy, which matters with so much hydrogen.", "A label such as Be1 counts that element's sites, in the structure's order.", "The formation energy is relative to hcp Be, H₂ molecules, black P (measured enthalpies usually start from red P or else from white P, which lies higher) and O₂ molecules.", "Our list of phases has no other structure of this formula, so none was compared.", "The gap in r²SCAN is typically 20 to 30% too narrow, by our tests."], "values": {"formation_energy_eV_per_atom": -2.207, "energy_above_hull_meV_per_atom": 0, "cohesive_energy_eV_per_atom": 5.15, "band_gap_eV": 6.69, "gap_is_direct": true, "least_direct_gap_eV": 6.69, "density_g_per_cm3": 2.43, "volume_Å3_per_atom": 9.11, "magnetic_order": "none", "dimensions_of_bonding": 3, "is_polar": false, "nearest_neighbours_Å": {"H–O": 0.97, "P–O": 1.52, "Be–O": 1.58}, "neighbours": {"Be1 and Be2": "4 O at 1.58 to 1.67 Å [BeO₄ tetrahedron, angles 101 to 116°]", "H1": "1 O at 0.97 Å, facing 1 O at 2.20 Å (O–H···O 157°)", "H2": "1 O at 0.98 Å, facing 1 O at 1.78 Å (O–H···O 159°)", "P": "4 O (2 at 1.52, 1 at 1.53 and 1 at 1.58 Å)", "O1": "2 H at 0.97 and 0.98 Å (109° apart) and 1 Be at 1.66 Å", "O2, O3 and O4": "1 P at 1.52 to 1.53 Å and 1 Be at 1.58 to 1.62 Å", "O5": "1 P at 1.58 Å and 2 Be at 1.66 and 1.67 Å"}, "shortest_distances_of_other_pairs_Å": {"Be–Be": 2.88}, "lowest_mixture_of_other_formulas": [{"formula": "Be2(PO4)(OH)·2H2O", "space_group": "P2_1/c", "share_of_atoms": 0.632, "formation_energy_eV_per_atom": -1.927, "structure_is_by_analogy": true}, {"formula": "Be3(PO4)2", "space_group": "C2/c", "share_of_atoms": 0.274, "formation_energy_eV_per_atom": -2.707, "structure_is_by_analogy": true}, {"formula": "BeP2O6", "space_group": "P2_1/c", "share_of_atoms": 0.095, "formation_energy_eV_per_atom": -2.503, "structure_is_from": "the Materials Project"}], "energy_above_that_mixture_meV_per_atom": -12}, "measured": ["Measured at an unlisted temperature: a = 15.964 Å, b = 4.584 Å, c = 9.532 Å and β = 94.37° (Gier et al., Journal of Solid State Chemistry 146, 394, 1999; COD 1521065). The relaxed volume is 0.4% smaller. In the measured cell, the relaxed fractional coordinates put every atom but H within 0.04 Å of its measured place, and every H within 0.14 Å. A measured place of H is often rough, above all where it was found with X-rays, which hardly see H and put it too near the atom that it is bonded to.", "Measured: volume 9.15 Å³/atom (diffraction)."], "structure": {"cell": {"a": 15.95, "b": 4.57, "c": 9.531, "beta": 94.36}, "sites": [["Be", "4e", 0, 0.1941, 0.25], ["Be", "8f", 0.2479, 0.0498, 0.1575], ["H", "8f", 0.0651, 0.3904, 0.6878], ["H", "8f", 0.0916, 0.3403, 0.0945], ["P", "8f", 0.1551, 0.0464, 0.3965], ["O", "8f", 0.0462, 0.4254, 0.1458], ["O", "8f", 0.0663, 0.0158, 0.8336], ["O", "8f", 0.1668, 0.0782, 0.0456], ["O", "8f", 0.1757, 0.3706, 0.3941], ["O", "8f", 0.219, 0.1123, 0.8026]], "relaxed_in": "r²SCAN", "before_relaxation": {"source": "a measured one from the Crystallography Open Database", "space_group": "C2/c", "cell": {"a": 15.964, "b": 4.584, "c": 9.532, "beta": 94.37}, "sites": [["Be", "4e", 0, 0.1924, 0.25], ["Be", "8f", 0.2485, 0.0501, 0.1575], ["H", "8f", 0.0644, 0.4176, 0.6933], ["H", "8f", 0.0853, 0.3399, 0.0961], ["P", "8f", 0.1552, 0.0467, 0.3965], ["O", "8f", 0.0455, 0.4218, 0.1428], ["O", "8f", 0.0662, 0.0139, 0.8355], ["O", "8f", 0.1675, 0.0784, 0.0451], ["O", "8f", 0.1753, 0.3698, 0.3938], ["O", "8f", 0.2188, 0.111, 0.8026]]}}, "notes_on_the_results": {"notes": ["Through its 4 O, Be1 shares corners with 2 P. Through its 4 O, Be2 shares corners with 2 Be (Be–O–Be 120°) and 4 P. Through its 4 O, P shares corners with 5 Be.", "The relaxed crystal is itself among the listed phases, one from the Materials Project, and the Materials Project or the COD lists a sample in its space group.", "No moments survive from a start with parallel spins.", "The band gap is direct, at Γ."]}, "run_times": {"relaxation_and_ground_state": ["The learned potential PET-MAD, first guess at the structure, which DFT may not use (38 atoms): 19 s on 4 vCPUs (AMD EPYC).", "r²SCAN single point, 2 runs (38 atoms): 10 s (30 k-points, spin-polarised) and 11 s (120 k-points) on 16 vCPUs (AMD EPYC).", "r²SCAN relaxation (38 atoms, 30 k-points, 6 steps): 9 s on 16 vCPUs (AMD EPYC).", "r²SCAN single point with band energies, 2 runs (38 atoms, 30 k-points): 8 s (bands at 28 k-points) and 13 s (bands at 78 k-points) on 16 vCPUs (AMD EPYC).", "Together these used 15 vCPU-minutes."]}}